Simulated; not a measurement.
{"formula": "Zn2GeAs3", "space_group": "Cc", "property": "Bader charges", "method": {"name": "r²SCAN, with Bader's analysis of the density", "program": "our DFT code", "known_error": "In our tests on over 100 crystals, our DFT code's and VASP's mean charges of an element differed by 0.01 e in the median, and by about 0.3 e at most, in perchlorates, where our DFT code's match a calculation with all the electrons."}, "notes": ["Sites are numbered by element in the order of the structure's list, and are given only where an element's atoms differ by 0.05 e or more.", "A Bader charge is not an oxidation state: in a salt it's usually smaller, and in an alloy it also counts how the atoms share the space.", "Our own script averages the atoms' charges, and gives any maximum of the density on a bond between two like atoms of a non-metal or metalloid to those atoms.", "Electrons between the atoms, as in an electride, count as an atom's unless the density has a maximum there."], "structure": {"cell": {"a": 6.929, "b": 12.002, "c": 6.826, "beta": 109.23}, "sites": [["Zn", "4a", 0, 0.0828, 0], ["Zn", "4a", 0.0071, 0.2507, 0.5], ["Ge", "4a", 0.0109, 0.4163, 0.0059], ["As", "4a", 0.3761, 0.083, 0.125], ["As", "4a", 0.3795, 0.2491, 0.6216], ["As", "4a", 0.3806, 0.4151, 0.1223]], "relaxed_in": "r²SCAN", "starting_structure": "a calculated one from the Alexandria database"}, "values": {"mean_charges_e": {"Zn": 0.53, "Ge": 0.5, "As": -0.52}, "charges_of_unlike_sites_e": {"As1": -0.49, "As2": -0.54, "As3": -0.54}, "mean_basin_volumes_Å3": {"Zn": 16.0, "Ge": 19.3, "As": 27.5}}, "ground_state": {"method": "r²SCAN", "program": "our DFT code", "energy_above_hull_meV_per_atom": 60, "magnetic_order": "none"}, "run_times": {"this_property": ["Our DFT code, r²SCAN single point with Bader charges (12 atoms, 336 k-points): 31 s on 16 vCPUs (AMD EPYC)."]}}